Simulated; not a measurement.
{"fragment": "SiFI3", "formula": "SiFI3", "face": "NiSi(010)", "about": "Part of a network of reactions for the thermal atomic layer deposition of NiSi on itself. The slab was cut from the crystal at rev-vdW-DF2's lattice (a = 5.156, b = 3.364, c = 5.600 Å), and is 6.7 Å thick, with its lowest 40% of atoms held and Ni and Si outermost. In rev-vdW-DF2 its surface energy is 16% above that of the lowest face that was tried, (111), at chemical potentials midway between those of the film's equilibria with its two neighbouring solids. In rev-vdW-DF2's tests of this slab with Cl, CO and an adatom, a finer k-mesh than the energies' moved an energy of adsorption by up to 0.01 eV (0.9%), a wider cell (where the site was the same) by 0.05 eV (3.9%), and more held layers by 0.03 eV (2.3%), where the percentages are of those energies' mean size. Large adsorbates in the wide cell also shift the top atoms sideways, by up to 0.5 Å, which those tests don't cover. ", "method": "Plane-wave PAW DFT. rev-vdW-DF2 made the structures and vibrations, from starts that learned potentials proposed, and r²SCAN+rVV10, optB88-vdW and RPBE are single points on those structures. optB88-vdW is close kin to rev-vdW-DF2, so their agreement shows little, and RPBE has no dispersion, so it binds large fragments too weakly. A star marks what is adsorbed. Each fragment is alone in its cell on a clean face, where a film that grows is crowded and rough. Energies are electronic, with no zero-point energy unless they say so. The slab is Ni40Si40, with its lowest 32 atoms held, in a cell of 1.16 nm² by 25 Å, with a dipole correction. Its k-mesh is 2×2 shifted for structures and 3×3 shifted for energies, which are extrapolated from a Gaussian smearing of 0.2 eV. Each energy had a search for lower electronic states. rev-vdW-DF2's also tested for a magnet, and the other methods have spin only where it found one. Free molecules and solids were relaxed in rev-vdW-DF2 too, in cells and meshes of their own, and each method has one cutoff for them and the slab. Atoms count as bonded within 1.22 times the sum of their covalent radii plus 0.1 Å, and hollows of different stacking aren't told apart. Wavenumbers are with the slab held still, so by the reduced mass the stretch of a bond to one of its atoms is too low, by up to about half where that atom is much the lighter.", "search": "The learned potential PET-MAD relaxed 112 starts, which were made by bringing the free molecule down onto the face, so a form that lies behind a barrier isn't among them. It then tried 96 changes to the lowest. Another learned potential relaxed 144 more starts. DFT relaxed 3 of the proposed structures.", "known_errors": ["Against 9 binding energies of H, O and small molecules on Ru, Rh and Ir, derived from measurements, the mean absolute error was 0.33 eV (29% of the mean size) in rev-vdW-DF2, 0.49 (43%) in r²SCAN+rVV10, 0.33 (29%) in optB88-vdW and 0.29 (25%) in RPBE. In rev-vdW-DF2, all of them were too strong. RPBE's error is mostly that of NH₃ and two alkanes, which it binds too weakly or not at all. In rev-vdW-DF2, 7 differences between them of over 0.2 eV (0.61 on average) were 25% off, and 100% had the right sign. So rev-vdW-DF2 missed our pass mark (0.2 eV and 25%, with differences under 50% off and 85% right in sign). Trends between faces are barely tested. No measured case had a halogen, a precursor or a large ligand, or was on Mo or a compound.", "A random 75 early fragments were searched again, about three times as hard and from another seed. In rev-vdW-DF2 that found a state over 0.1 eV lower (3% of a mean formation energy) in 6 of them, by at most 0.8 eV. The larger ones among them had had about 50 to 65 starts on PET-MAD, where later ones have 112."], "first_starts_that_became_something_else_on_PET-MAD": {"SiFI2* + I*": 17, "SiFI* + 2 I*": 1}, "outcome": "No minimum was found in which it stays whole. In rev-vdW-DF2 the lowest of its starts relaxed to SiFI2* + I*.", "run_times": ["a search for a fragment's poses with the learned potential PET-MAD (85 atoms): 1,202 s on 16 vCPUs (Intel Xeon).", "relaxations with a learned potential, and not DFT (85 atoms): 22 s on one shared H100.", "rev-vdW-DF2 relaxation of a slab, 4 runs (80 to 85 atoms): 40 to 304 s each on 16 vCPUs (AMD EPYC, Intel Xeon).", "rev-vdW-DF2 single point on a slab, with a search for lower electronic states, 2 runs (80 atoms): 38 to 545 s each on 16 vCPUs (Intel Xeon).", "r²SCAN+rVV10 single point on a slab, with a search for lower electronic states (80 atoms): 477 s on 16 vCPUs (Intel Xeon).", "optB88-vdW single point on a slab, with a search for lower electronic states (80 atoms): 35 s on 16 vCPUs (AMD EPYC).", "RPBE single point on a slab, with a search for lower electronic states (80 atoms): 28 s on 16 vCPUs (AMD EPYC)."]}